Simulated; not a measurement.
{"formula": "SrGe2O5", "space_group": "C2/c", "property": "relaxed structure and formation energy", "method": {"name": "r²SCAN", "program": "dft", "known_error": "On oxides and halides in our tests, it missed measured formation enthalpies by 0.07 eV per atom and volumes by 1% on average. Its competing phases and elements may have used one too. Put on one zero, their energies agreed within 0.13 meV per atom in nine of ten, but about one magnetic run in fifty ended in another state."}, "notes": ["A learned potential took the relaxation's first steps, and DFT finished it. No distortion of lower symmetry was looked for, except any that an order of spins or orbitals brings, so the crystal may be unstable against one.", "The hull is built from a list of measured and predicted phases of these elements, in the same method. Most of those were relaxed by a learned potential and then loosely by DFT, which in a few left the potential's cell as it was.", "A label such as Ge1 counts that element's sites, in the structure's order.", "The formation energy is relative to fcc Sr (ferromagnetic in r²SCAN, unlike the real metal; the moments lower it by about 8 meV per atom), diamond Ge and O₂ molecules.", "The gap in r²SCAN is typically 20 to 30% too narrow, by our tests."], "caution": "Some of these results are doubtful; see the notes after them.", "structure": {"cell": {"a": 6.701, "b": 8.995, "c": 6.923, "beta": 112.67}, "sites": [["Sr", "4e", 0, 0.3352, 0.25], ["Ge", "4a", 0, 0, 0], ["Ge", "4e", 0, 0.6918, 0.25], ["O", "4e", 0, 0.063, 0.25], ["O", "8f", 0.1008, 0.1963, 0.6], ["O", "8f", 0.1957, 0.4279, 0.9248]], "relaxed_in": "r²SCAN", "before_relaxation": {"source": "a guess, made by putting other elements into another crystal's structure, and relaxing or resizing it with learned potentials", "space_group": "C2/c", "cell": {"a": 6.722, "b": 8.983, "c": 6.938, "beta": 112.9}, "sites": [["Sr", "4e", 0, 0.3353, 0.25], ["Ge", "4a", 0, 0, 0], ["Ge", "4e", 0, 0.692, 0.25], ["O", "4e", 0, 0.0632, 0.25], ["O", "8f", 0.1009, 0.1962, 0.6007], ["O", "8f", 0.196, 0.4281, 0.9247]]}}, "values": {"formation_energy_eV_per_atom": -2.251, "energy_above_hull_meV_per_atom": 11, "cohesive_energy_eV_per_atom": 5.22, "band_gap_eV": 3.21, "gap_is_direct": false, "least_direct_gap_eV": 3.26, "density_g_per_cm3": 5.4, "volume_Å3_per_atom": 12.03, "magnetic_order": "none", "dimensions_of_bonding": 3, "is_polar": false, "nearest_neighbours_Å": {"Ge–O": 1.76, "Sr–O": 2.45}, "neighbours": {"Sr": "9 O (7 at 2.45 to 2.57 and 2 at 3.12 Å) [2 more O at 3.62 Å]", "Ge1": "6 O (2 at 1.82, 2 at 1.92 and 2 at 2.01 Å) [GeO₆ octahedron, uneven bonds, angles 86 to 94°]", "Ge2": "4 O (2 at 1.76 and 2 at 1.77 Å) [GeO₄ tetrahedron, angles 105 to 114°]", "O1": "2 Ge at 1.82 Å (144° apart) and 1 Sr at 2.45 Å", "O2": "2 Ge at 1.76 and 1.92 Å (125° apart) and 2 Sr at 2.48 and 2.57 Å", "O3": "2 Ge at 1.77 and 2.01 Å (142° apart) and 2 Sr at 2.55 and 3.12 Å"}, "shortest_distances_of_other_pairs_Å": {"Sr–Ge": 3.21, "Ge–Ge": 3.27}, "lowest_mixture_of_other_formulas": [{"formula": "SrGe4O9", "space_group": "P321", "share_of_atoms": 0.583, "formation_energy_eV_per_atom": -2.076, "structure_is_from": "the Materials Project"}, {"formula": "SrGeO3", "space_group": "P-1", "share_of_atoms": 0.417, "formation_energy_eV_per_atom": -2.521, "structure_is_from": "the Materials Project"}], "energy_above_that_mixture_meV_per_atom": 11}, "notes_on_the_results": {"notes": ["In a separate calculation of its elastic constants at 0 K, a strain lowered the structure's energy, so it came out mechanically unstable. These values are for it undistorted.", "Another structure of this formula, one built by analogy in space group P-1, lies 1 meV per atom below the crystal, which counts as a tie, and has nearly the same volume.", "The relaxed crystal is itself among the listed phases, one built by analogy with a form of CaGe₂O₅.", "No moments survive from a start with parallel spins.", "The band gap is indirect, from a point near k = (0.33, 0.01, −0.16) to Γ. The least direct gap lies at Γ. Here k is in the reciprocal axes of the conventional cell."]}, "run_times": {"relaxation_and_ground_state": ["The learned potential PET-MAD, first guess at the structure, which DFT may not use (16 atoms): 11 s on 4 vCPUs (AMD EPYC).", "r²SCAN single point (16 atoms, 48 k-points, spin-polarised): 19 s on 4 vCPUs (AMD EPYC).", "r²SCAN single point (16 atoms, 245 k-points): 10 s on 16 vCPUs (AMD EPYC).", "r²SCAN relaxation (16 atoms, 48 k-points, 5 steps): 5 s on 16 vCPUs (AMD EPYC).", "r²SCAN single point with band energies (16 atoms, 48 k-points, bands at 108 k-points): 13 s on 16 vCPUs (AMD EPYC).", "r²SCAN single point with band energies (16 atoms, 48 k-points, bands at 22 k-points): 12 s on 4 vCPUs (AMD EPYC).", "Together these used 10 vCPU-minutes."]}}